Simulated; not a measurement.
{"material": "amorphous Ta₀.₉Lu₀.₁O₂.₄ on GaN", "family": "amorphous insulators on GaN and silicon carbide", "design": {"channel": "GaN", "host": "Ta", "guest": "Lu", "share": 0.1, "nitrogen": 0}, "what": "one periodic stack of amorphous Ta₀.₉Lu₀.₁O₂.₄ and GaN(0001), with two interfaces", "formula": "Ga120Lu3Ta27H18N120O81", "method": "Quenched from the melt with the learned potential PET-MAD, and partly relaxed in r²SCAN with the channel's inner planes held. The barriers use this stack's line-up, HSE06 edges for the channel, and dielectric-dependent PBE0 edges for the vibrating glass. The channel is two mirrored halves, whose backs are capped with hydrogen and face each other across a gap.", "check_against_measurements": {"summary": "Barriers for holes were compared with 18 photoemission values from three groups, mostly of simple oxides on GaN. A change of insulator within one group's values was 0.63 eV off, against 1.03 eV for predicting no change, but among the metal oxides alone it was hardly better than predicting no change. Barriers for electrons failed the same check (1.6 eV off, no better than no change), and oxynitrides, the interface's own dipole and the other properties are unchecked.", "properties": {"barrier for holes": {"bar": "missed, with an error in a change of 0.63 eV, where 0.5 was allowed and predicting no change gives 1.03", "least_change_taken_as_resolved": "0.65 eV"}}, "failed": {"barrier for electrons": "an error in a change of 1.63 eV, against a bar of 0.50 and 1.60 for predicting no change"}}, "known_limit": "Against 12 measured cases on GaN and SiC, ten of this method's conduction edges were within about 0.8 eV, as often high as low. MgO's was about 3 eV too low, and that of an oxide of Al and Ti 1.5 eV too high. So a change in the barrier for electrons between insulators was no better than predicting none.", "caveats": ["By our own rule, a cell is partly crystallised if its cations' strongest Bragg peak is over half a perfect crystal's. Glassy ones have 0.15 to 0.4 of it, and some lie between.", "The hybrid's gaps of these glasses can miss those of real films by about 2 eV either way. Silica's is 9.9 eV against a measured 8.9 (Afanas'ev and Stesmans, 2000), and MgO's barriers on GaN are 2.3 eV for holes and 0.1 for electrons, against a measured 1.2 and 2.8 (Supardan and colleagues, 2019)."], "against_photoemission": "This very pair wasn't compared. In the check's Ta₂O₅ on GaN, the insulator's conduction edge over the channel's valence edge is 0.78 eV above one group's measured value, and the barrier for holes is 0.44 eV above one group's measured value. This design may miss by another amount.", "quench_ps": 13.8, "partly_crystallised": false, "strongest_bragg_peak_of_the_cations": 0.242, "barriers_ev": {"electrons": 1.448, "holes": 1.048}, "r2scan_gap_at_one_k_point_ev": 2.349, "largest_force_left_ev_angstrom": 0.517, "structure_from_learned_potential": {"lattice_angstrom": [[9.567, 5.524, 0.0], [-9.567, 5.524, 0.0], [0.0, 0.0, 46.307]], "sites_fractional": [["Ga", 0.9997, 0.5053, 0.604], ["Ga", 0.1687, 0.8374, 0.604], ["Ga", 0.0014, 0.0061, 0.6085], ["Ga", 0.162, 0.34, 0.6071], ["Ga", 0.3303, 0.669, 0.6046], ["Ga", 0.3333, 0.1688, 0.6048], ["Ga", 0.4962, 0.5048, 0.6056], ["Ga", 0.6633, 0.8326, 0.6057], ["Ga", 0.4993, 0.0009, 0.605], ["Ga", 0.6671, 0.3384, 0.6042], ["Ga", 0.8352, 0.6707, 0.6067], ["Ga", 0.8312, 0.1674, 0.6024], ["N", 0.1668, 0.6705, 0.5905], ["N", 0.3349, 0.0028, 0.5911], ["N", 0.1668, 0.1732, 0.5936], ["N", 0.3289, 0.5012, 0.5914], ["N", 0.4995, 0.8354, 0.5916], ["N", 0.499, 0.339, 0.5922], ["N", 0.6677, 0.6688, 0.5928], ["N", 0.8327, 0.9977, 0.5921], ["N", 0.6639, 0.1694, 0.591], ["N", 0.832, 0.5042, 0.5916], ["N", 0.0006, 0.8398, 0.5926], ["N", 0.9959, 0.3358, 0.5911], ["Ga", 0.1671, 0.6673, 0.5491], ["Ga", 0.3337, 0.0001, 0.5493], ["Ga", 0.1661, 0.1675, 0.5507], ["Ga", 0.3324, 0.4996, 0.5498], ["Ga", 0.5001, 0.8336, 0.5496], ["Ga", 0.4997, 0.3344, 0.5499], ["Ga", 0.6672, 0.6669, 0.5502], ["Ga", 0.8337, 0.9986, 0.5499], ["Ga", 0.6659, 0.1668, 0.5492], ["Ga", 0.8333, 0.5009, 0.5496], ["Ga", 0.9997, 0.8346, 0.5504], ["Ga", 0.0002, 0.334, 0.5493], ["N", 0.0, 0.5, 0.536], ["N", 0.1667, 0.8333, 0.536], ["N", 0.0, 0.0, 0.536], ["N", 0.1667, 0.3333, 0.536], ["N", 0.3333, 0.6667, 0.536], ["N", 0.3333, 0.1667, 0.536], ["N", 0.5, 0.5, 0.536], ["N", 0.6667, 0.8333, 0.536], ["N", 0.5, 0.0, 0.536], ["N", 0.6667, 0.3333, 0.536], ["N", 0.8333, 0.6667, 0.536], ["N", 0.8333, 0.1667, 0.536], ["Ga", 0.0, 0.5, 0.4937], ["Ga", 0.1667, 0.8333, 0.4937], ["Ga", 0.0, 0.0, 0.4937], ["Ga", 0.1667, 0.3333, 0.4937], ["Ga", 0.3333, 0.6667, 0.4937], ["Ga", 0.3333, 0.1667, 0.4937], ["Ga", 0.5, 0.5, 0.4937], ["Ga", 0.6667, 0.8333, 0.4937], ["Ga", 0.5, 0.0, 0.4937], ["Ga", 0.6667, 0.3333, 0.4937], ["Ga", 0.8333, 0.6667, 0.4937], ["Ga", 0.8333, 0.1667, 0.4937], ["N", 0.1667, 0.6667, 0.4799], ["N", 0.3333, 1.0, 0.4799], ["N", 0.1667, 0.1667, 0.4799], ["N", 0.3333, 0.5, 0.4799], ["N", 0.5, 0.8333, 0.4799], ["N", 0.5, 0.3333, 0.4799], ["N", 0.6667, 0.6667, 0.4799], ["N", 0.8333, 1.0, 0.4799], ["N", 0.6667, 0.1667, 0.4799], ["N", 0.8333, 0.5, 0.4799], ["N", 0.0, 0.8333, 0.4799], ["N", 1.0, 0.3333, 0.4799], ["Ga", 0.1667, 0.6667, 0.4376], ["Ga", 0.3333, 1.0, 0.4376], ["Ga", 0.1667, 0.1667, 0.4376], ["Ga", 0.3333, 0.5, 0.4376], ["Ga", 0.5, 0.8333, 0.4376], ["Ga", 0.5, 0.3333, 0.4376], ["Ga", 0.6667, 0.6667, 0.4376], ["Ga", 0.8333, 1.0, 0.4376], ["Ga", 0.6667, 0.1667, 0.4376], ["Ga", 0.8333, 0.5, 0.4376], ["Ga", 0.0, 0.8333, 0.4376], ["Ga", 1.0, 0.3333, 0.4376], ["N", 0.0, 0.5, 0.4238], ["N", 0.1667, 0.8333, 0.4238], ["N", 0.0, 0.0, 0.4238], ["N", 0.1667, 0.3333, 0.4238], ["N", 0.3333, 0.6667, 0.4238], ["N", 0.3333, 0.1667, 0.4238], ["N", 0.5, 0.5, 0.4238], ["N", 0.6667, 0.8333, 0.4238], ["N", 0.5, 0.0, 0.4238], ["N", 0.6667, 0.3333, 0.4238], ["N", 0.8333, 0.6667, 0.4238], ["N", 0.8333, 0.1667, 0.4238], ["Ga", 0.0, 0.5, 0.3816], ["Ga", 0.1667, 0.8333, 0.3816], ["Ga", 0.0, 0.0, 0.3816], ["Ga", 0.1667, 0.3333, 0.3816], ["Ga", 0.3333, 0.6667, 0.3816], ["Ga", 0.3333, 0.1667, 0.3816], ["Ga", 0.5, 0.5, 0.3816], ["Ga", 0.6667, 0.8333, 0.3816], ["Ga", 0.5, 0.0, 0.3816], ["Ga", 0.6667, 0.3333, 0.3816], ["Ga", 0.8333, 0.6667, 0.3816], ["Ga", 0.8333, 0.1667, 0.3816], ["N", 0.1667, 0.6667, 0.3677], ["N", 0.3333, 1.0, 0.3677], ["N", 0.1667, 0.1667, 0.3677], ["N", 0.3333, 0.5, 0.3677], ["N", 0.5, 0.8333, 0.3677], ["N", 0.5, 0.3333, 0.3677], ["N", 0.6667, 0.6667, 0.3677], ["N", 0.8333, 1.0, 0.3677], ["N", 0.6667, 0.1667, 0.3677], ["N", 0.8333, 0.5, 0.3677], ["N", 0.0, 0.8333, 0.3677], ["N", 1.0, 0.3333, 0.3677], ["H", 0.3333, 1.0, 0.3457], ["H", 0.1667, 0.1667, 0.3457], ["H", 0.3333, 0.5, 0.3457], ["H", 0.5, 0.8333, 0.3457], ["H", 0.6667, 0.6667, 0.3457], ["H", 0.6667, 0.1667, 0.3457], ["H", 0.8333, 0.5, 0.3457], ["H", 0.0, 0.8333, 0.3457], ["H", 1.0, 0.3333, 0.3457], ["Ga", 0.0002, 0.5004, 0.0005], ["Ga", 0.1673, 0.8342, 0.0008], ["Ga", 0.0006, 0.0016, 0.0017], ["Ga", 0.1714, 0.3385, 0.0011], ["Ga", 0.3336, 0.6717, 0.0003], ["Ga", 0.337, 0.1718, 0.0004], ["Ga", 0.5042, 0.504, 0.9998], ["Ga", 0.669, 0.8339, 0.0006], ["Ga", 0.5022, 0.0032, 0.9999], ["Ga", 0.669, 0.337, 0.0006], ["Ga", 0.8338, 0.6668, 0.0007], ["Ga", 0.8382, 0.1683, 0.9993], ["N", 0.1662, 0.6667, 0.0144], ["N", 0.3353, 0.0037, 0.0138], ["N", 0.1705, 0.1709, 0.0143], ["N", 0.3373, 0.5055, 0.0133], ["N", 0.5023, 0.8364, 0.0137], ["N", 0.5034, 0.3379, 0.0145], ["N", 0.6678, 0.6674, 0.0147], ["N", 0.833, 0.0011, 0.0145], ["N", 0.6704, 0.1691, 0.0126], ["N", 0.8345, 0.501, 0.0148], ["N", 0.001, 0.8345, 0.0139], ["N", 0.0031, 0.3352, 0.0141], ["Ga", 0.1664, 0.6662, 0.0562], ["Ga", 0.3338, 0.0008, 0.0559], ["Ga", 0.1677, 0.1675, 0.0562], ["Ga", 0.3343, 0.5009, 0.0558], ["Ga", 0.5005, 0.8337, 0.0559], ["Ga", 0.5007, 0.3343, 0.0562], ["Ga", 0.6667, 0.6665, 0.0563], ["Ga", 0.8329, 0.0001, 0.0562], ["Ga", 0.6675, 0.167, 0.0555], ["Ga", 0.8335, 0.5001, 0.0563], ["Ga", 0.0, 0.8331, 0.0561], ["Ga", 0.0002, 0.3335, 0.056], ["N", 0.0, 0.5, 0.0699], ["N", 0.1667, 0.8333, 0.0699], ["N", 0.0, 0.0, 0.0699], ["N", 0.1667, 0.3333, 0.0699], ["N", 0.3333, 0.6667, 0.0699], ["N", 0.3333, 0.1667, 0.0699], ["N", 0.5, 0.5, 0.0699], ["N", 0.6667, 0.8333, 0.0699], ["N", 0.5, 0.0, 0.0699], ["N", 0.6667, 0.3333, 0.0699], ["N", 0.8333, 0.6667, 0.0699], ["N", 0.8333, 0.1667, 0.0699], ["Ga", 0.0, 0.5, 0.1122], ["Ga", 0.1667, 0.8333, 0.1122], ["Ga", 0.0, 0.0, 0.1122], ["Ga", 0.1667, 0.3333, 0.1122], ["Ga", 0.3333, 0.6667, 0.1122], ["Ga", 0.3333, 0.1667, 0.1122], ["Ga", 0.5, 0.5, 0.1122], ["Ga", 0.6667, 0.8333, 0.1122], ["Ga", 0.5, 0.0, 0.1122], ["Ga", 0.6667, 0.3333, 0.1122], ["Ga", 0.8333, 0.6667, 0.1122], ["Ga", 0.8333, 0.1667, 0.1122], ["N", 0.1667, 0.6667, 0.126], ["N", 0.3333, 1.0, 0.126], ["N", 0.1667, 0.1667, 0.126], ["N", 0.3333, 0.5, 0.126], ["N", 0.5, 0.8333, 0.126], ["N", 0.5, 0.3333, 0.126], ["N", 0.6667, 0.6667, 0.126], ["N", 0.8333, 1.0, 0.126], ["N", 0.6667, 0.1667, 0.126], ["N", 0.8333, 0.5, 0.126], ["N", 0.0, 0.8333, 0.126], ["N", 1.0, 0.3333, 0.126], ["Ga", 0.1667, 0.6667, 0.1683], ["Ga", 0.3333, 1.0, 0.1683], ["Ga", 0.1667, 0.1667, 0.1683], ["Ga", 0.3333, 0.5, 0.1683], ["Ga", 0.5, 0.8333, 0.1683], ["Ga", 0.5, 0.3333, 0.1683], ["Ga", 0.6667, 0.6667, 0.1683], ["Ga", 0.8333, 1.0, 0.1683], ["Ga", 0.6667, 0.1667, 0.1683], ["Ga", 0.8333, 0.5, 0.1683], ["Ga", 0.0, 0.8333, 0.1683], ["Ga", 1.0, 0.3333, 0.1683], ["N", 0.0, 0.5, 0.1821], ["N", 0.1667, 0.8333, 0.1821], ["N", 0.0, 0.0, 0.1821], ["N", 0.1667, 0.3333, 0.1821], ["N", 0.3333, 0.6667, 0.1821], ["N", 0.3333, 0.1667, 0.1821], ["N", 0.5, 0.5, 0.1821], ["N", 0.6667, 0.8333, 0.1821], ["N", 0.5, 0.0, 0.1821], ["N", 0.6667, 0.3333, 0.1821], ["N", 0.8333, 0.6667, 0.1821], ["N", 0.8333, 0.1667, 0.1821], ["Ga", 0.0, 0.5, 0.2243], ["Ga", 0.1667, 0.8333, 0.2243], ["Ga", 0.0, 0.0, 0.2243], ["Ga", 0.1667, 0.3333, 0.2243], ["Ga", 0.3333, 0.6667, 0.2243], ["Ga", 0.3333, 0.1667, 0.2243], ["Ga", 0.5, 0.5, 0.2243], ["Ga", 0.6667, 0.8333, 0.2243], ["Ga", 0.5, 0.0, 0.2243], ["Ga", 0.6667, 0.3333, 0.2243], ["Ga", 0.8333, 0.6667, 0.2243], ["Ga", 0.8333, 0.1667, 0.2243], ["N", 0.1667, 0.6667, 0.2382], ["N", 0.3333, 1.0, 0.2382], ["N", 0.1667, 0.1667, 0.2382], ["N", 0.3333, 0.5, 0.2382], ["N", 0.5, 0.8333, 0.2382], ["N", 0.5, 0.3333, 0.2382], ["N", 0.6667, 0.6667, 0.2382], ["N", 0.8333, 1.0, 0.2382], ["N", 0.6667, 0.1667, 0.2382], ["N", 0.8333, 0.5, 0.2382], ["N", 0.0, 0.8333, 0.2382], ["N", 1.0, 0.3333, 0.2382], ["H", 0.3333, 1.0, 0.2602], ["H", 0.1667, 0.1667, 0.2602], ["H", 0.3333, 0.5, 0.2602], ["H", 0.5, 0.8333, 0.2602], ["H", 0.6667, 0.6667, 0.2602], ["H", 0.6667, 0.1667, 0.2602], ["H", 0.8333, 0.5, 0.2602], ["H", 0.0, 0.8333, 0.2602], ["H", 1.0, 0.3333, 0.2602], ["O", 0.6791, 0.8112, 0.9617], ["O", 0.3048, 0.5289, 0.8865], ["O", 0.6576, 0.3276, 0.6446], ["O", 0.4806, 0.5377, 0.644], ["Ta", 0.3384, 0.8537, 0.9395], ["O", 0.1296, 0.3742, 0.6446], ["O", 0.2169, 0.217, 0.6906], ["O", 0.7763, 0.4691, 0.8398], ["Ta", 0.4443, 0.7192, 0.8714], ["Ta", 0.7973, 0.2401, 0.7202], ["Ta", 0.9554, 0.7615, 0.8849], ["O", 0.3041, 0.1998, 0.8625], ["O", 0.543, 0.4124, 0.742], ["Lu", 0.66, 0.285, 0.8706], ["Ta", 0.9555, 0.3223, 0.7868], ["O", 0.8612, 0.4381, 0.7888], ["O", 0.3957, 0.9425, 0.7941], ["O", 0.8435, 0.0309, 0.6918], ["O", 0.8019, 0.6365, 0.7631], ["O", 0.0934, 0.7087, 0.8029], ["O", 0.7545, 0.3687, 0.7317], ["O", 0.1774, 0.3452, 0.9594], ["O", 0.74, 0.9145, 0.7982], ["O", 0.0147, 0.6761, 0.857], ["Ta", 0.4446, 0.6433, 0.6702], ["O", 0.988, 0.4181, 0.8508], ["O", 0.1076, 0.4879, 0.8018], ["O", 0.483, 0.2101, 0.906], ["O", 0.8166, 0.6462, 0.9613], ["O", 0.8644, 0.829, 0.914], ["O", 0.6663, 0.3519, 0.9601], ["O", 0.1005, 0.9408, 0.875], ["Ta", 0.9772, 0.5548, 0.8251], ["O", 0.5411, 0.8233, 0.6971], ["O", 0.8056, 0.1278, 0.6411], ["O", 0.0607, 0.2204, 0.7898], ["O", 0.8779, 0.1735, 0.9605], ["O", 0.3304, 0.6845, 0.9601], ["O", 0.6176, 0.8734, 0.856], ["Ta", 0.6593, 0.556, 0.8382], ["O", 0.7772, 0.6816, 0.8681], ["O", 0.9396, 0.3289, 0.6913], ["Ta", 0.0325, 0.1809, 0.9423], ["Ta", 0.2574, 0.0844, 0.8949], ["O", 0.039, 0.0685, 0.7317], ["O", 0.1874, 0.8265, 0.9619], ["O", 0.3807, 0.3761, 0.9102], ["O", 0.4688, 0.5206, 0.699], ["O", 0.5972, 0.4633, 0.8008], ["O", 0.6282, 0.8251, 0.6467], ["O", 0.4319, 0.7622, 0.76], ["O", 0.3294, 0.6731, 0.6443], ["O", 0.6525, 0.133, 0.6896], ["O", 0.9969, 0.2448, 0.905], ["Ta", 0.5089, 0.3378, 0.936], ["O", 0.504, 0.5079, 0.9589], ["O", 0.1731, 0.8377, 0.6438], ["O", 0.1518, 0.1304, 0.9171], ["Ta", 0.3587, 0.3957, 0.8692], ["O", 0.9327, 0.0745, 0.8464], ["Lu", 0.2889, 0.7242, 0.7976], ["Ta", 0.6837, 0.4368, 0.7673], ["O", 0.6754, 0.5121, 0.9194], ["O", 0.5204, 0.0141, 0.646], ["O", 0.0368, 0.882, 0.6916], ["O", 0.271, 0.295, 0.7462], ["O", 0.8603, 0.6784, 0.6464], ["O", 0.2664, 0.5517, 0.6913], ["Ta", 0.3916, 0.3427, 0.714], ["O", 0.5594, 0.6779, 0.9085], ["O", 0.7724, 0.1642, 0.8615], ["O", 0.1718, 0.3229, 0.8531], ["O", 0.8039, 0.3673, 0.9068], ["O", 0.3394, 0.7246, 0.8417], ["Ta", 0.585, 0.8631, 0.7376], ["O", 0.3906, 0.7765, 0.9057], ["O", 0.0063, 0.9375, 0.7799], ["O", 0.2808, 0.1331, 0.7899], ["Ta", 0.5195, 0.1789, 0.664], ["O", 0.3667, 0.1535, 0.6433], ["Ta", 0.0931, 0.4776, 0.672], ["O", 0.013, 0.544, 0.6428], ["Ta", 0.7562, 0.018, 0.8325], ["O", 0.7846, 0.7211, 0.8154], ["O", 0.9785, 0.659, 0.9146], ["O", 0.947, 0.2932, 0.7473], ["Ta", 0.1343, 0.1351, 0.7679], ["O", 0.3742, 0.2114, 0.9615], ["Ta", 0.6923, 0.0011, 0.6673], ["Ta", 0.8459, 0.4954, 0.9356], ["O", 0.5421, 0.4005, 0.8633], ["O", 0.5124, 0.1497, 0.8385], ["Ta", 0.441, 0.12, 0.8019], ["O", 0.4691, 0.2337, 0.6986], ["O", 0.7123, 0.8068, 0.7455], ["O", 0.0148, 0.0289, 0.963], ["O", 0.8041, 0.178, 0.8065], ["Lu", 0.3605, 0.5482, 0.9319], ["Ta", 0.0377, 0.0541, 0.689], ["Ta", 0.9848, 0.2584, 0.8655], ["O", 0.9691, 0.4839, 0.9615], ["Ta", 0.8205, 0.8057, 0.7796], ["O", 0.6777, 0.0582, 0.7412], ["Ta", 0.0242, 0.7332, 0.6676], ["Ta", 0.7064, 0.7042, 0.9341], ["O", 0.4886, 0.9881, 0.9598], ["O", 0.5856, 0.2328, 0.7774], ["O", 0.2946, 0.9467, 0.9106], ["O", 0.0157, 0.0341, 0.648], ["O", 0.0616, 0.6243, 0.6928], ["O", 0.4845, 0.5755, 0.8474]]}, "structure_after_r2scan": {"lattice_angstrom": [[9.567, 5.524, 0.0], [-9.567, 5.524, 0.0], [0.0, 0.0, 46.307]], "sites_fractional": [["Ga", 0.9987, 0.5026, 0.6044], ["Ga", 0.167, 0.8347, 0.6046], ["Ga", 0.9997, 0.0036, 0.6091], ["Ga", 0.1609, 0.3381, 0.6078], ["Ga", 0.331, 0.6677, 0.6048], ["Ga", 0.333, 0.1663, 0.6054], ["Ga", 0.4957, 0.5025, 0.6061], ["Ga", 0.6635, 0.8311, 0.6052], ["Ga", 0.4983, 0.9981, 0.6049], ["Ga", 0.6663, 0.3358, 0.605], ["Ga", 0.8336, 0.6683, 0.6067], ["Ga", 0.8306, 0.1653, 0.6029], ["N", 0.1661, 0.6683, 0.5909], ["N", 0.3332, 0.9998, 0.5913], ["N", 0.1661, 0.1712, 0.5942], ["N", 0.3283, 0.4992, 0.5918], ["N", 0.4992, 0.8336, 0.5912], ["N", 0.4988, 0.3368, 0.5925], ["N", 0.6665, 0.6663, 0.5926], ["N", 0.833, 0.9971, 0.592], ["N", 0.6634, 0.1675, 0.5913], ["N", 0.831, 0.5017, 0.5918], ["N", 0.9996, 0.8378, 0.5928], ["N", 0.9953, 0.3339, 0.5913], ["Ga", 0.167, 0.6671, 0.5494], ["Ga", 0.3334, 0.9998, 0.5495], ["Ga", 0.166, 0.1673, 0.551], ["Ga", 0.3322, 0.4994, 0.55], ["Ga", 0.4999, 0.8334, 0.5495], ["Ga", 0.4998, 0.3341, 0.5501], ["Ga", 0.667, 0.6665, 0.5502], ["Ga", 0.8339, 0.9988, 0.55], ["Ga", 0.666, 0.1668, 0.5494], ["Ga", 0.833, 0.5005, 0.5498], ["Ga", 0.9997, 0.8344, 0.5505], ["Ga", 0.0002, 0.3338, 0.5495], ["N", 0.0, 0.5, 0.536], ["N", 0.1667, 0.8333, 0.536], ["N", 0.0, 0.0, 0.536], ["N", 0.1667, 0.3333, 0.536], ["N", 0.3333, 0.6667, 0.536], ["N", 0.3333, 0.1667, 0.536], ["N", 0.5, 0.5, 0.536], ["N", 0.6667, 0.8333, 0.536], ["N", 0.5, 0.0, 0.536], ["N", 0.6667, 0.3333, 0.536], ["N", 0.8333, 0.6667, 0.536], ["N", 0.8333, 0.1667, 0.536], ["Ga", 0.0, 0.5, 0.4937], ["Ga", 0.1667, 0.8333, 0.4937], ["Ga", 0.0, 0.0, 0.4937], ["Ga", 0.1667, 0.3333, 0.4937], ["Ga", 0.3333, 0.6667, 0.4937], ["Ga", 0.3333, 0.1667, 0.4937], ["Ga", 0.5, 0.5, 0.4937], ["Ga", 0.6667, 0.8333, 0.4937], ["Ga", 0.5, 0.0, 0.4937], ["Ga", 0.6667, 0.3333, 0.4937], ["Ga", 0.8333, 0.6667, 0.4937], ["Ga", 0.8333, 0.1667, 0.4937], ["N", 0.1667, 0.6667, 0.4799], ["N", 0.3333, 1.0, 0.4799], ["N", 0.1667, 0.1667, 0.4799], ["N", 0.3333, 0.5, 0.4799], ["N", 0.5, 0.8333, 0.4799], ["N", 0.5, 0.3333, 0.4799], ["N", 0.6667, 0.6667, 0.4799], ["N", 0.8333, 1.0, 0.4799], ["N", 0.6667, 0.1667, 0.4799], ["N", 0.8333, 0.5, 0.4799], ["N", 0.0, 0.8333, 0.4799], ["N", 1.0, 0.3333, 0.4799], ["Ga", 0.1667, 0.6667, 0.4376], ["Ga", 0.3333, 1.0, 0.4376], ["Ga", 0.1667, 0.1667, 0.4376], ["Ga", 0.3333, 0.5, 0.4376], ["Ga", 0.5, 0.8333, 0.4376], ["Ga", 0.5, 0.3333, 0.4376], ["Ga", 0.6667, 0.6667, 0.4376], ["Ga", 0.8333, 1.0, 0.4376], ["Ga", 0.6667, 0.1667, 0.4376], ["Ga", 0.8333, 0.5, 0.4376], ["Ga", 0.0, 0.8333, 0.4376], ["Ga", 1.0, 0.3333, 0.4376], ["N", 0.0, 0.5, 0.4238], ["N", 0.1667, 0.8333, 0.4238], ["N", 0.0, 0.0, 0.4238], ["N", 0.1667, 0.3333, 0.4238], ["N", 0.3333, 0.6667, 0.4238], ["N", 0.3333, 0.1667, 0.4238], ["N", 0.5, 0.5, 0.4238], ["N", 0.6667, 0.8333, 0.4238], ["N", 0.5, 0.0, 0.4238], ["N", 0.6667, 0.3333, 0.4238], ["N", 0.8333, 0.6667, 0.4238], ["N", 0.8333, 0.1667, 0.4238], ["Ga", 0.0, 0.5, 0.3816], ["Ga", 0.1667, 0.8333, 0.3816], ["Ga", 0.0, 0.0, 0.3816], ["Ga", 0.1667, 0.3333, 0.3816], ["Ga", 0.3333, 0.6667, 0.3816], ["Ga", 0.3333, 0.1667, 0.3816], ["Ga", 0.5, 0.5, 0.3816], ["Ga", 0.6667, 0.8333, 0.3816], ["Ga", 0.5, 0.0, 0.3816], ["Ga", 0.6667, 0.3333, 0.3816], ["Ga", 0.8333, 0.6667, 0.3816], ["Ga", 0.8333, 0.1667, 0.3816], ["N", 0.1667, 0.6667, 0.3677], ["N", 0.3333, 1.0, 0.3677], ["N", 0.1667, 0.1667, 0.3677], ["N", 0.3333, 0.5, 0.3677], ["N", 0.5, 0.8333, 0.3677], ["N", 0.5, 0.3333, 0.3677], ["N", 0.6667, 0.6667, 0.3677], ["N", 0.8333, 1.0, 0.3677], ["N", 0.6667, 0.1667, 0.3677], ["N", 0.8333, 0.5, 0.3677], ["N", 0.0, 0.8333, 0.3677], ["N", 1.0, 0.3333, 0.3677], ["H", 0.3333, 1.0, 0.3457], ["H", 0.1667, 0.1667, 0.3457], ["H", 0.3333, 0.5, 0.3457], ["H", 0.5, 0.8333, 0.3457], ["H", 0.6667, 0.6667, 0.3457], ["H", 0.6667, 0.1667, 0.3457], ["H", 0.8333, 0.5, 0.3457], ["H", 0.0, 0.8333, 0.3457], ["H", 1.0, 0.3333, 0.3457], ["Ga", 0.997, 0.4981, 0.0003], ["Ga", 0.1648, 0.8316, 0.0009], ["Ga", 0.9984, 0.9999, 0.0015], ["Ga", 0.1678, 0.3348, 0.0008], ["Ga", 0.3312, 0.6688, 0.0005], ["Ga", 0.3343, 0.1693, 0.0005], ["Ga", 0.5013, 0.5016, 0.9996], ["Ga", 0.6667, 0.8317, 0.0007], ["Ga", 0.4993, 0.9999, 0.9997], ["Ga", 0.666, 0.3348, 0.0003], ["Ga", 0.8306, 0.664, 0.0005], ["Ga", 0.8353, 0.1659, 0.9989], ["N", 0.1635, 0.6638, 0.0144], ["N", 0.3332, 0.0015, 0.0137], ["N", 0.1682, 0.1687, 0.0143], ["N", 0.3342, 0.502, 0.0132], ["N", 0.5, 0.8341, 0.0137], ["N", 0.501, 0.3359, 0.0143], ["N", 0.6652, 0.665, 0.0147], ["N", 0.8309, 0.9995, 0.0144], ["N", 0.6678, 0.167, 0.0123], ["N", 0.8317, 0.4986, 0.0146], ["N", 0.9982, 0.8323, 0.0136], ["N", 0.0005, 0.3329, 0.0139], ["Ga", 0.166, 0.6658, 0.0562], ["Ga", 0.3335, 0.0005, 0.0559], ["Ga", 0.1673, 0.1673, 0.0562], ["Ga", 0.3338, 0.5004, 0.0558], ["Ga", 0.5002, 0.8336, 0.0559], ["Ga", 0.5005, 0.3342, 0.0561], ["Ga", 0.6664, 0.6661, 0.0562], ["Ga", 0.8327, 0.0001, 0.0561], ["Ga", 0.6672, 0.1668, 0.0554], ["Ga", 0.8331, 0.4999, 0.0562], ["Ga", 0.9995, 0.8329, 0.056], ["Ga", 0.9999, 0.3333, 0.0559], ["N", 0.0, 0.5, 0.0699], ["N", 0.1667, 0.8333, 0.0699], ["N", 0.0, 0.0, 0.0699], ["N", 0.1667, 0.3333, 0.0699], ["N", 0.3333, 0.6667, 0.0699], ["N", 0.3333, 0.1667, 0.0699], ["N", 0.5, 0.5, 0.0699], ["N", 0.6667, 0.8333, 0.0699], ["N", 0.5, 0.0, 0.0699], ["N", 0.6667, 0.3333, 0.0699], ["N", 0.8333, 0.6667, 0.0699], ["N", 0.8333, 0.1667, 0.0699], ["Ga", 0.0, 0.5, 0.1122], ["Ga", 0.1667, 0.8333, 0.1122], ["Ga", 0.0, 0.0, 0.1122], ["Ga", 0.1667, 0.3333, 0.1122], ["Ga", 0.3333, 0.6667, 0.1122], ["Ga", 0.3333, 0.1667, 0.1122], ["Ga", 0.5, 0.5, 0.1122], ["Ga", 0.6667, 0.8333, 0.1122], ["Ga", 0.5, 0.0, 0.1122], ["Ga", 0.6667, 0.3333, 0.1122], ["Ga", 0.8333, 0.6667, 0.1122], ["Ga", 0.8333, 0.1667, 0.1122], ["N", 0.1667, 0.6667, 0.126], ["N", 0.3333, 1.0, 0.126], ["N", 0.1667, 0.1667, 0.126], ["N", 0.3333, 0.5, 0.126], ["N", 0.5, 0.8333, 0.126], ["N", 0.5, 0.3333, 0.126], ["N", 0.6667, 0.6667, 0.126], ["N", 0.8333, 1.0, 0.126], ["N", 0.6667, 0.1667, 0.126], ["N", 0.8333, 0.5, 0.126], ["N", 0.0, 0.8333, 0.126], ["N", 1.0, 0.3333, 0.126], ["Ga", 0.1667, 0.6667, 0.1683], ["Ga", 0.3333, 1.0, 0.1683], ["Ga", 0.1667, 0.1667, 0.1683], ["Ga", 0.3333, 0.5, 0.1683], ["Ga", 0.5, 0.8333, 0.1683], ["Ga", 0.5, 0.3333, 0.1683], ["Ga", 0.6667, 0.6667, 0.1683], ["Ga", 0.8333, 1.0, 0.1683], ["Ga", 0.6667, 0.1667, 0.1683], ["Ga", 0.8333, 0.5, 0.1683], ["Ga", 0.0, 0.8333, 0.1683], ["Ga", 1.0, 0.3333, 0.1683], ["N", 0.0, 0.5, 0.1821], ["N", 0.1667, 0.8333, 0.1821], ["N", 0.0, 0.0, 0.1821], ["N", 0.1667, 0.3333, 0.1821], ["N", 0.3333, 0.6667, 0.1821], ["N", 0.3333, 0.1667, 0.1821], ["N", 0.5, 0.5, 0.1821], ["N", 0.6667, 0.8333, 0.1821], ["N", 0.5, 0.0, 0.1821], ["N", 0.6667, 0.3333, 0.1821], ["N", 0.8333, 0.6667, 0.1821], ["N", 0.8333, 0.1667, 0.1821], ["Ga", 0.0, 0.5, 0.2243], ["Ga", 0.1667, 0.8333, 0.2243], ["Ga", 0.0, 0.0, 0.2243], ["Ga", 0.1667, 0.3333, 0.2243], ["Ga", 0.3333, 0.6667, 0.2243], ["Ga", 0.3333, 0.1667, 0.2243], ["Ga", 0.5, 0.5, 0.2243], ["Ga", 0.6667, 0.8333, 0.2243], ["Ga", 0.5, 0.0, 0.2243], ["Ga", 0.6667, 0.3333, 0.2243], ["Ga", 0.8333, 0.6667, 0.2243], ["Ga", 0.8333, 0.1667, 0.2243], ["N", 0.1667, 0.6667, 0.2382], ["N", 0.3333, 1.0, 0.2382], ["N", 0.1667, 0.1667, 0.2382], ["N", 0.3333, 0.5, 0.2382], ["N", 0.5, 0.8333, 0.2382], ["N", 0.5, 0.3333, 0.2382], ["N", 0.6667, 0.6667, 0.2382], ["N", 0.8333, 1.0, 0.2382], ["N", 0.6667, 0.1667, 0.2382], ["N", 0.8333, 0.5, 0.2382], ["N", 0.0, 0.8333, 0.2382], ["N", 1.0, 0.3333, 0.2382], ["H", 0.3333, 1.0, 0.2602], ["H", 0.1667, 0.1667, 0.2602], ["H", 0.3333, 0.5, 0.2602], ["H", 0.5, 0.8333, 0.2602], ["H", 0.6667, 0.6667, 0.2602], ["H", 0.6667, 0.1667, 0.2602], ["H", 0.8333, 0.5, 0.2602], ["H", 0.0, 0.8333, 0.2602], ["H", 1.0, 0.3333, 0.2602], ["O", 0.675, 0.8074, 0.9619], ["O", 0.2915, 0.5164, 0.8863], ["O", 0.656, 0.3187, 0.6455], ["O", 0.4803, 0.5278, 0.6448], ["Ta", 0.3298, 0.8447, 0.9398], ["O", 0.1242, 0.3672, 0.6453], ["O", 0.2051, 0.199, 0.6921], ["O", 0.744, 0.434, 0.8423], ["Ta", 0.4334, 0.7086, 0.8717], ["Ta", 0.7876, 0.2115, 0.7226], ["Ta", 0.9403, 0.7484, 0.8851], ["O", 0.2822, 0.1867, 0.8623], ["O", 0.5346, 0.3949, 0.7424], ["Lu", 0.6366, 0.2539, 0.871], ["Ta", 0.9562, 0.3129, 0.791], ["O", 0.8476, 0.4156, 0.7897], ["O", 0.3951, 0.9223, 0.7928], ["O", 0.8348, 0.0219, 0.6932], ["O", 0.8091, 0.6103, 0.7587], ["O", 0.0967, 0.6924, 0.8047], ["O", 0.7323, 0.3311, 0.7348], ["O", 0.1692, 0.3386, 0.9591], ["O", 0.743, 0.8399, 0.8109], ["O", 0.9922, 0.6394, 0.8607], ["Ta", 0.4358, 0.6277, 0.671], ["O", 0.9678, 0.3855, 0.8365], ["O", 0.1247, 0.4741, 0.7899], ["O", 0.47, 0.2007, 0.9059], ["O", 0.8039, 0.6353, 0.9614], ["O", 0.85, 0.8151, 0.9133], ["O", 0.6556, 0.344, 0.9598], ["O", 0.0926, 0.919, 0.8744], ["Ta", 0.9483, 0.5557, 0.8242], ["O", 0.5454, 0.8001, 0.6969], ["O", 0.8063, 0.1277, 0.6419], ["O", 0.0482, 0.1934, 0.7921], ["O", 0.87, 0.1697, 0.9597], ["O", 0.3254, 0.6771, 0.9605], ["O", 0.6036, 0.8702, 0.8591], ["Ta", 0.6499, 0.5407, 0.8384], ["O", 0.7688, 0.6848, 0.8646], ["O", 0.9332, 0.3134, 0.6944], ["Ta", 0.0233, 0.177, 0.9413], ["Ta", 0.2449, 0.0715, 0.8943], ["O", 0.0251, 0.0517, 0.7327], ["O", 0.1787, 0.8173, 0.962], ["O", 0.37, 0.3659, 0.9096], ["O", 0.4491, 0.4976, 0.7001], ["O", 0.6086, 0.5041, 0.7979], ["O", 0.6356, 0.8244, 0.6455], ["O", 0.429, 0.7381, 0.7589], ["O", 0.3383, 0.6745, 0.6443], ["O", 0.6413, 0.1139, 0.6907], ["O", 0.0001, 0.2534, 0.9037], ["Ta", 0.4973, 0.3301, 0.9356], ["O", 0.4966, 0.5029, 0.9587], ["O", 0.1656, 0.8278, 0.6445], ["O", 0.1351, 0.1144, 0.9158], ["Ta", 0.344, 0.385, 0.8684], ["O", 0.9331, 0.065, 0.8511], ["Lu", 0.2846, 0.6963, 0.796], ["Ta", 0.6745, 0.4175, 0.7671], ["O", 0.6649, 0.5039, 0.9187], ["O", 0.5188, 0.0057, 0.6456], ["O", 0.0254, 0.866, 0.6924], ["O", 0.2642, 0.264, 0.7483], ["O", 0.854, 0.67, 0.6464], ["O", 0.2561, 0.5418, 0.6911], ["Ta", 0.3791, 0.3203, 0.7149], ["O", 0.5462, 0.6685, 0.9094], ["O", 0.7681, 0.1531, 0.8619], ["O", 0.1632, 0.3226, 0.8509], ["O", 0.7919, 0.3575, 0.9063], ["O", 0.3306, 0.7059, 0.8408], ["Ta", 0.5849, 0.8358, 0.738], ["O", 0.3712, 0.7606, 0.9057], ["O", 0.9944, 0.905, 0.7785], ["O", 0.2564, 0.0957, 0.7932], ["Ta", 0.5175, 0.1689, 0.6645], ["O", 0.3662, 0.1464, 0.6436], ["Ta", 0.0788, 0.4624, 0.6735], ["O", 0.0062, 0.5337, 0.6435], ["Ta", 0.7553, 0.9913, 0.8343], ["O", 0.8489, 0.6633, 0.8153], ["O", 0.9671, 0.6528, 0.9158], ["O", 0.922, 0.2605, 0.7519], ["Ta", 0.1193, 0.1092, 0.7693], ["O", 0.3646, 0.2053, 0.9615], ["Ta", 0.6898, 0.9936, 0.6665], ["Ta", 0.8344, 0.4845, 0.9354], ["O", 0.5208, 0.3799, 0.8603], ["O", 0.4705, 0.1018, 0.8435], ["Ta", 0.4169, 0.0863, 0.8055], ["O", 0.4608, 0.2171, 0.6993], ["O", 0.7093, 0.7859, 0.7524], ["O", 0.0102, 0.0292, 0.9629], ["O", 0.7865, 0.1248, 0.8062], ["Lu", 0.345, 0.5365, 0.9315], ["Ta", 0.0253, 0.0374, 0.6901], ["Ta", 0.9741, 0.2494, 0.8641], ["O", 0.9587, 0.4759, 0.9615], ["Ta", 0.8201, 0.7577, 0.7826], ["O", 0.665, 0.0283, 0.7422], ["Ta", 0.0157, 0.72, 0.6677], ["Ta", 0.6928, 0.6935, 0.9347], ["O", 0.4809, 0.9798, 0.9598], ["O", 0.5643, 0.2331, 0.7858], ["O", 0.2886, 0.9407, 0.9112], ["O", 0.0056, 0.022, 0.6489], ["O", 0.0492, 0.609, 0.6936], ["O", 0.4804, 0.5689, 0.849]]}, "definitions": "The barrier for holes is the channel's valence edge less the insulator's, and that for electrons is the insulator's conduction edge less the channel's. By our own rule, the glass's valence edge passes over one filled level for every 20 anions, which in oxides usually puts it 0.2 to 0.7 eV under the highest, and with nitrogen can put it further. Its conduction edge passes over up to as many empty levels that are spread over fewer than ten atoms.", "run_times": ["r²SCAN and HSE06 on the channel's crystal (4 atoms): 11 s on 16 vCPUs (Intel Xeon).", "melt, quench and vibrations of the glass with PET-MAD, 6 runs (102 atoms): 1,848 to 4,160 s each on 4 vCPUs (AMD EPYC).", "r²SCAN relaxation of the glass in the DFT code, 6 runs (102 atoms): 271 to 751 s each on 16 vCPUs (Intel Xeon).", "levels of the glass in the DFT code, once with HSE06 and twice with dielectric-dependent PBE0, 6 runs (102 atoms): 366 to 1,119 s each on 16 vCPUs (Intel Xeon).", "melt and quench of the insulator on the channel with PET-MAD, 10 runs (279 atoms): 1,160 to 2,276 s each on 16 vCPUs (AMD EPYC).", "r²SCAN relaxation of the stack in the DFT code, 10 runs (369 atoms): 397 to 1,451 s each on 16 vCPUs (Intel Xeon)."]}